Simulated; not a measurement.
{"property": "core-level binding energies and their shifts (XPS)", "surface": "bare monoclinic HfO₂(-111)", "species": "CCTBA (dicobalt hexacarbonyl tert-butylacetylene), adsorbed whole. 3 of its O are each bonded to 1 Hf of the surface; 1 of its C is bonded to 1 O of the surface.", "structure_from": "r²SCAN+rVV10 in our DFT code relaxed it, after a search with a learned potential. It's the lowest structure found in which the adsorbate stays whole, but the search also met a lower product of a reaction. In that functional it lies at -1.96 eV from the clean slab and the free adsorbate.", "series": ["Core levels after adsorption of CCTBA on bare oxides, changing the oxide", "Core levels after adsorption of CCTBA on monoclinic HfO₂(-111), changing how the surface is ended"], "slab": "The slab was cut from the bulk crystal, with 3 trilayers, of which the lowest is held. Its back is bare and relaxed. Here its cell has 78 O, 36 Hf, 12 C, 2 Co and 10 H in all, on 1.31 nm², which makes 0.76 of the added species per nm².", "definition": "A binding energy is the energy that takes one electron out of that atom's core shell, with the other electrons relaxed and the nuclei held, as in the main line of an X-ray photoelectron spectrum (XPS). It counts from the clean face's vacuum level, with the substrate's own lines held where they are on the clean face, as spectra are aligned in practice. A measured spectrum counts from the sample's Fermi level, and so lies several eV lower, so it's the distances between the lines here, the substrate's included, that compare with one. A shift is this line less the other, so that a positive one is a higher binding energy. Its initial-state part is the change in the depth of the shell's Kohn–Sham level without a hole, and its final-state part is the rest, which is negative where the hole is better screened. Satellites, multiplets and vibrations are left out.", "method": "Plane-wave PAW DFT in VASP 6.6.1, in r²SCAN, HSE06 and PBEsol, all on that one structure, with a cutoff of 450 eV, real-space projectors, Gaussian smearing of 0.05 eV, the Γ point, and the Coulomb kernel cut off across the vacuum. The PAW files are O, Hf_sv_GW, C, Co and H. Each energy is the difference of two self-consistent total energies, with and without the hole (ΔSCF). The hole is spherical and has no spin, and the rest of the core is frozen. The runs have no spin. The electron leaves the slab. Our own classical correction turns the thin slab, with a hole in every cell, into a thick solid with one hole. It treats the hole as a charge in a layered dielectric (after Komsa and Pasquarello, Phys. Rev. Lett. 110, 095505, 2013), whose permittivity is the slab's own answer to a field in r²SCAN. With a hole the bands' fillings are held, with few or no empty bands, so VASP's warnings of too few bands and of their order are expected. The energy is minimised until a step gains under 3 meV, or for at most 16 steps (twice, if those still gain over 30), in PBEsol from the ground state's orbitals, and then in each other functional from the last one's. That aims at the state which grows out of the ground state, though where the hole pulls an empty level down, electrons can drift into it. Charges are Bader's, from critic2, and count the hole's own. They're only a rough guide to a shift, since a hole makes its atom's basin swell, and the border between two atoms of one element moves easily. So a species' gain of Bader electrons overstates what the hole draws from the slab, most of all where its atom is bonded to the surface. A bond here is a distance within about 0.4 Å of the sum of two covalent radii.", "scale": "The calculation gives only differences, so each functional is made to match one measured line of each element, which no shift depends on: Co 2p3/2 at 778.06 eV from the Fermi level in CoTe₂ (as given by Shelke et al., 2025), with HSE06 made to match r²SCAN on CoCp(CO)2 gas instead; O 1s at 539.9 eV in H2O gas (as given by Ozaki et al., 2016); C 1s at 290.84 eV in CH4 gas (as given by Wang and Chong, 2025); Hf 4f7/2 at 14.2 eV from the Fermi level in hafnium (as given by the X-Ray Data Booklet), with HSE06 made to match r²SCAN on HfCl4 gas instead. ", "known_errors": "Our lab check was on OH, water and small molecules on oxides, half of them on TiO₂. r²SCAN missed 14 measured shifts between two lines of one element in one sample by 0.30 eV on average, or 11% of their mean size (HSE06 by 0.31 eV and PBEsol by 0.29 eV), and by 1.1 at most, and had the right sign in 14 of the 14 of 0.2 eV or more. It missed 4 distances between lines of unlike elements by 0.34 eV on average, or 0.16% (HSE06 by 0.26 eV and PBEsol by 0.53 eV), and by 0.5 at most. That met our own marks. It had no case like this one, with such a species on this sort of substrate, so these values' errors may be larger. A transition metal's own line in a compound is less sure: r²SCAN missed 6 measured shifts of Ti, Cr, Fe and Co between gases by 0.45 eV on average, or 18% (HSE06 by 0.30 eV). The scale of Co and Hf is set in a metallic crystal, and carries over to other materials less well. On such scales r²SCAN's binding energies of gases were off from measurements by -0.1 to +0.1 eV for Sn, -1.2 to -0.3 eV for Ti, -1.1 to -0.3 eV for Cr, +0.3 to +0.4 eV for Fe and +0.2 to +0.9 eV for Co (at most 0.3%), and no other element was tested. A distance between such a line and another element's has that error too, and shifts between like compounds should be surer. On the molecules by which we chose the PAW files, r²SCAN's shifts differed on average from those of all-electron PySCF, whose whole core relaxes, by 0.04 eV for Co (5%; 2 molecules; 0.17 eV in the final-state part alone), 0.03 eV for O (2%; 8 molecules; 0.05 eV in the final-state part alone), 0.05 eV for C (1%; 10 molecules; 0.03 eV in the final-state part alone) and 0.04 eV for Hf (2%; 3 molecules; 0.25 eV in the final-state part alone). In tests on a few insulators and semiconductors, a line moved by 0.03 eV on average and 0.16 at most with the holes twice as far apart, at the same coverage (21 holes, in PBEsol); by 0.03 eV on average and 0.10 at most with a thicker slab (9 holes, in PBEsol); by 0.01 eV on average and 0.08 at most with a finer k-mesh (15 holes, in PBEsol); by 0.03 eV on average and 0.13 at most with a cutoff of 600 eV and exact projectors (9 holes, in r²SCAN). Between our thin slabs of one compound, the distance of the substrate's own lines from each other varies by up to about 0.4 eV (0.7 in SrTiO₃). No shift of a surface species from a free molecule was checked against measurements, and such a one also has the error of the face's vacuum level. The lines are for this coverage, and include the field of the species in the other cells. In three PBEsol tests outside metals, a quarter of the coverage moved a line by 0.14 to 0.37 eV, or 14 to 27% of the species' change to the vacuum level. A line also depends on its structure: bonds 0.02 Å shorter moved one molecule's Hf 4f by 0.22 eV.", "not_calculated": "The lines of 1 further sort of atom in or beside the species.", "substrate": {"about": "Its own lines are of a hole on one atom near the clean slab's middle, which is only 4 Å under its outermost atoms, moved by their initial-state shifts to the mean of that element's atoms there.", "binding_energy_eV": {"Hf 4f7/2": {"r²SCAN": 21.57, "HSE06": 21.54, "PBEsol": 21.24}, "O 1s": {"r²SCAN": 535.48, "HSE06": 535.48, "PBEsol": 535.65}}, "standard_deviation_of_those_atoms'_levels_in_r²SCAN_eV": {"Hf": 0.1, "O": 0.33}, "electronic_permittivity_in_the_slab's_middle_in_r²SCAN": 4.5, "change_of_the_vacuum_level_from_the_clean_face's_in_r²SCAN_eV": -0.06}, "lines": [{"line": "Co 2p3/2", "atom": "Co1", "which_is": "Co in CCTBA, bonded to 5 C and Co", "atoms_like_it_with_itself": 2, "bond_lengths_ang": {"C": [1.72, 1.77, 1.91, 1.92, 1.93], "Co": [2.47]}, "height_over_the_clean_face's_outermost_heavy_atom_ang": 2.7, "binding_energy_eV": {"r²SCAN": 785.68, "HSE06": 785.66, "PBEsol": 785.55}, "shifts": [{"from": "free CCTBA's Co bonded to 5 C and Co", "eV": {"r²SCAN": -1.19, "HSE06": -0.99, "PBEsol": -1.31}, "initial-state_part_in_r²SCAN_eV": -0.3, "final-state_part_in_r²SCAN_eV": -0.89}], "in_r²SCAN": {"bader_charge_without_and_with_the_hole_e": [0.6, 0.41], "species'_gain_of_bader_electrons_with_the_hole": 0.16, "range_of_the_like_atoms'_initial-state_shifts_from_this_one_eV": [0.0, 0.16], "correction_for_the_hole's_images_already_included_eV": 2.89}}, {"line": "O 1s", "atom": "O2", "which_is": "O in CCTBA, bonded to C, and to Hf of the surface", "atoms_like_it_with_itself": 1, "bond_lengths_ang": {"C": [1.27], "surface Hf": [2.2]}, "height_over_the_clean_face's_outermost_heavy_atom_ang": 1.3, "binding_energy_eV": {"r²SCAN": 536.47, "HSE06": 536.45, "PBEsol": 536.55}, "shifts": [{"from": "the substrate's own line", "eV": {"r²SCAN": 0.99, "HSE06": 0.96, "PBEsol": 0.9}, "initial-state_part_in_r²SCAN_eV": 0.44, "final-state_part_in_r²SCAN_eV": 0.55}, {"from": "free CCTBA's O bonded to C", "eV": {"r²SCAN": -3.05, "HSE06": -3.06, "PBEsol": -2.99}, "initial-state_part_in_r²SCAN_eV": -1.87, "final-state_part_in_r²SCAN_eV": -1.18}], "in_r²SCAN": {"bader_charge_without_and_with_the_hole_e": [-1.23, -0.74], "species'_gain_of_bader_electrons_with_the_hole": 0.25, "correction_for_the_hole's_images_already_included_eV": 2.74}}, {"line": "O 1s", "atom": "O3", "which_is": "O in CCTBA, bonded to C, and to Hf of the surface", "atoms_like_it_with_itself": 2, "bond_lengths_ang": {"C": [1.17], "surface Hf": [2.45]}, "height_over_the_clean_face's_outermost_heavy_atom_ang": 1.3, "binding_energy_eV": {"r²SCAN": 538.51, "HSE06": 538.4, "PBEsol": 538.52}, "shifts": [{"from": "the substrate's own line", "eV": {"r²SCAN": 3.02, "HSE06": 2.92, "PBEsol": 2.87}, "initial-state_part_in_r²SCAN_eV": 2.47, "final-state_part_in_r²SCAN_eV": 0.55}, {"from": "free CCTBA's O bonded to C", "eV": {"r²SCAN": -1.01, "HSE06": -1.11, "PBEsol": -1.03}, "initial-state_part_in_r²SCAN_eV": 0.15, "final-state_part_in_r²SCAN_eV": -1.16}], "in_r²SCAN": {"bader_charge_without_and_with_the_hole_e": [-1.23, -0.75], "species'_gain_of_bader_electrons_with_the_hole": 0.13, "range_of_the_like_atoms'_initial-state_shifts_from_this_one_eV": [0.0, 0.14], "correction_for_the_hole's_images_already_included_eV": 2.83}}, {"line": "C 1s", "atom": "C4", "which_is": "C in CCTBA, bonded to O and Co, and to O of the surface", "atoms_like_it_with_itself": 1, "bond_lengths_ang": {"O": [1.27], "Co": [1.92], "surface O": [1.32]}, "height_over_the_clean_face's_outermost_heavy_atom_ang": 1.3, "doubt": "Its energy was slow to settle, probably as electrons drifted into a level that the hole pulls down. So every functional's value may include some or all of that transfer, and a measured line may be split, or lie higher. ", "binding_energy_eV": {"r²SCAN": 292.28, "HSE06": 292.57, "PBEsol": 292.26}, "shifts": [{"from": "free CCTBA's C bonded to O and Co (the mean of 6 such atoms, at 293.23 eV in r²SCAN, which lie from 293.15 to 293.38)", "eV": {"r²SCAN": -0.95, "HSE06": -1.02, "PBEsol": -0.98}, "initial-state_part_in_r²SCAN_eV": 0.35, "final-state_part_in_r²SCAN_eV": -1.3}], "in_r²SCAN": {"bader_charge_without_and_with_the_hole_e": [1.33, 0.47], "species'_gain_of_bader_electrons_with_the_hole": 0.7, "correction_for_the_hole's_images_already_included_eV": 2.78}}, {"line": "O 1s", "atom": "O5", "which_is": "O in CCTBA, bonded to C", "atoms_like_it_with_itself": 3, "bond_lengths_ang": {"C": [1.16]}, "height_over_the_clean_face's_outermost_heavy_atom_ang": 1.7, "binding_energy_eV": {"r²SCAN": 538.25, "HSE06": 538.33, "PBEsol": 538.19}, "shifts": [{"from": "the substrate's own line", "eV": {"r²SCAN": 2.77, "HSE06": 2.85, "PBEsol": 2.53}, "initial-state_part_in_r²SCAN_eV": 2.19, "final-state_part_in_r²SCAN_eV": 0.58}, {"from": "free CCTBA's O bonded to C", "eV": {"r²SCAN": -1.27, "HSE06": -1.18, "PBEsol": -1.36}, "initial-state_part_in_r²SCAN_eV": -0.13, "final-state_part_in_r²SCAN_eV": -1.14}], "in_r²SCAN": {"bader_charge_without_and_with_the_hole_e": [-1.21, -0.74], "species'_gain_of_bader_electrons_with_the_hole": 0.14, "range_of_the_like_atoms'_initial-state_shifts_from_this_one_eV": [-0.18, 0.06], "correction_for_the_hole's_images_already_included_eV": 2.84}}, {"line": "C 1s", "atom": "C6", "which_is": "C in CCTBA, bonded to O and Co", "atoms_like_it_with_itself": 5, "bond_lengths_ang": {"O": [1.14], "Co": [1.77]}, "height_over_the_clean_face's_outermost_heavy_atom_ang": 4.2, "doubt": "Its energy was slow to settle, probably as electrons drifted into a level that the hole pulls down. So every functional's value may include some or all of that transfer, and a measured line may be split, or lie higher. ", "binding_energy_eV": {"r²SCAN": 292.21, "HSE06": 292.55, "PBEsol": 292.2}, "shifts": [{"from": "free CCTBA's C bonded to O and Co (the mean of 6 such atoms, at 293.23 eV in r²SCAN, which lie from 293.15 to 293.38)", "eV": {"r²SCAN": -1.02, "HSE06": -1.04, "PBEsol": -1.04}, "initial-state_part_in_r²SCAN_eV": -0.04, "final-state_part_in_r²SCAN_eV": -0.98}], "in_r²SCAN": {"bader_charge_without_and_with_the_hole_e": [1.01, 0.45], "species'_gain_of_bader_electrons_with_the_hole": 0.13, "range_of_the_like_atoms'_initial-state_shifts_from_this_one_eV": [-0.13, 0.37], "correction_for_the_hole's_images_already_included_eV": 2.93}}, {"line": "C 1s", "atom": "C7", "which_is": "C in CCTBA, bonded to 2 C and 2 Co", "atoms_like_it_with_itself": 1, "bond_lengths_ang": {"C": [1.34, 1.5], "Co": [1.93, 2.03]}, "height_over_the_clean_face's_outermost_heavy_atom_ang": 4.1, "binding_energy_eV": {"r²SCAN": 289.16, "HSE06": 289.16, "PBEsol": 289.34}, "shifts": [{"from": "free CCTBA's C bonded to 2 C and 2 Co", "eV": {"r²SCAN": -1.17, "HSE06": -1.12, "PBEsol": -1.22}, "initial-state_part_in_r²SCAN_eV": -0.28, "final-state_part_in_r²SCAN_eV": -0.89}], "in_r²SCAN": {"bader_charge_without_and_with_the_hole_e": [-0.3, -1.18], "species'_gain_of_bader_electrons_with_the_hole": 0.14, "correction_for_the_hole's_images_already_included_eV": 2.93}}, {"line": "C 1s", "atom": "C8", "which_is": "C in CCTBA, bonded to H, C and 2 Co", "atoms_like_it_with_itself": 1, "bond_lengths_ang": {"H": [1.08], "C": [1.34], "Co": [1.91, 2.02]}, "height_over_the_clean_face's_outermost_heavy_atom_ang": 4.3, "binding_energy_eV": {"r²SCAN": 288.89, "HSE06": 288.88, "PBEsol": 289.03}, "shifts": [{"from": "free CCTBA's C bonded to H, C and 2 Co", "eV": {"r²SCAN": -1.3, "HSE06": -1.23, "PBEsol": -1.35}, "initial-state_part_in_r²SCAN_eV": -0.35, "final-state_part_in_r²SCAN_eV": -0.95}], "in_r²SCAN": {"bader_charge_without_and_with_the_hole_e": [-0.26, -1.23], "species'_gain_of_bader_electrons_with_the_hole": 0.15, "correction_for_the_hole's_images_already_included_eV": 2.94}}, {"line": "C 1s", "atom": "C9", "which_is": "C in CCTBA, bonded to 3 H and C", "atoms_like_it_with_itself": 3, "bond_lengths_ang": {"H": [1.09, 1.09, 1.09], "C": [1.54]}, "height_over_the_clean_face's_outermost_heavy_atom_ang": 5.0, "binding_energy_eV": {"r²SCAN": 289.49, "HSE06": 289.46, "PBEsol": 289.47}, "shifts": [{"from": "free CCTBA's C bonded to 3 H and C", "eV": {"r²SCAN": -0.98, "HSE06": -0.96, "PBEsol": -1.02}, "initial-state_part_in_r²SCAN_eV": -0.27, "final-state_part_in_r²SCAN_eV": -0.71}], "in_r²SCAN": {"bader_charge_without_and_with_the_hole_e": [-0.02, -1.08], "species'_gain_of_bader_electrons_with_the_hole": 0.12, "range_of_the_like_atoms'_initial-state_shifts_from_this_one_eV": [-0.17, 0.04], "correction_for_the_hole's_images_already_included_eV": 3.13}}, {"line": "Hf 4f7/2", "atom": "Hf10", "which_is": "surface Hf bonded to 6 O, and to O of the species", "atoms_like_it_with_itself": 3, "bond_lengths_ang": {"O": [2.07, 2.11, 2.12, 2.12, 2.13, 2.14], "species O": [2.42]}, "height_over_the_clean_face's_outermost_heavy_atom_ang": -1.4, "doubt": "Its energy was slow to settle, probably as electrons drifted into a level that the hole pulls down. So every functional's value may include some or all of that transfer, and a measured line may be split, or lie higher. ", "binding_energy_eV": {"r²SCAN": 21.67, "HSE06": 21.67, "PBEsol": 21.34}, "shifts": [{"from": "the substrate's own line", "eV": {"r²SCAN": 0.11, "HSE06": 0.13, "PBEsol": 0.1}, "initial-state_part_in_r²SCAN_eV": 0.08, "final-state_part_in_r²SCAN_eV": 0.03}], "in_r²SCAN": {"bader_charge_without_and_with_the_hole_e": [2.65, 2.79], "correction_for_the_hole's_images_already_included_eV": 2.5}}, {"line": "O 1s", "atom": "O11", "which_is": "surface O bonded to 2 Hf, and to C of the species", "atoms_like_it_with_itself": 1, "bond_lengths_ang": {"Hf": [2.11, 2.27], "species C": [1.32]}, "height_over_the_clean_face's_outermost_heavy_atom_ang": 0.0, "binding_energy_eV": {"r²SCAN": 536.69, "HSE06": 536.67, "PBEsol": 536.8}, "shifts": [{"from": "the substrate's own line", "eV": {"r²SCAN": 1.21, "HSE06": 1.19, "PBEsol": 1.14}, "initial-state_part_in_r²SCAN_eV": 0.75, "final-state_part_in_r²SCAN_eV": 0.46}], "in_r²SCAN": {"bader_charge_without_and_with_the_hole_e": [-1.3, -0.78], "correction_for_the_hole's_images_already_included_eV": 2.68}}], "agreement_of_the_functionals": {"shifts_whose_sign_they_agree_on": 13, "shifts_whose_sign_they_disagree_on": 0, "other_shifts_within_0.1_eV_of_zero_in_one_or_more": 1, "their_mean_span": "0.12 eV, or 8% of the shifts' mean size"}, "clean_face's_top_atoms'_binding_energies_in_r²SCAN_eV": ["O bonded to 2 Hf, 0.0 Å deep: 534.35", "Hf bonded to 6 O, 1.4 Å deep: 21.67", "O bonded to 3 Hf, 0.5 Å deep: 535.17", "Hf bonded to 7 O, 1.4 Å deep: 21.33", "O bonded to 4 Hf, 2.2 Å deep: 535.37", "O bonded to 3 Hf, 1.0 Å deep: 535.04", "O bonded to 3 Hf, 2.5 Å deep: 535.28"], "structure": {"about": "In Å, with z along the outward normal. The atoms with lines are numbered, and the rest of the species and the slab's nearest atoms follow.", "cell_ang": [[11.87, 0.0, 0.0], [-4.945, 11.033, 0.0], [0.0, 0.0, 26.0]], "atoms": ["Co1 0.00 0.00 0.00", "O2 -2.18 1.30 -1.41", "O3 3.63 1.12 -1.39", "C4 -1.05 0.71 -1.44", "O5 1.89 -1.99 -1.02", "C6 2.28 2.97 1.54", "C7 -0.16 1.34 1.38", "C8 0.86 0.51 1.63", "C9 -2.44 1.21 2.30", "Hf10 0.81 3.64 -4.08", "O11 -0.60 0.61 -2.69", "C -0.69 2.59 3.44", "C -1.23 2.13 2.08", "C -1.67 3.35 1.27", "Co 1.48 1.95 0.35", "C 0.81 3.04 -0.81", "O 0.50 3.74 -1.69", "C 2.81 1.36 -0.60", "O 2.84 3.64 2.28", "C -1.30 -1.07 0.37", "O -2.16 -1.81 0.55", "C 1.13 -1.18 -0.67", "H -1.46 3.16 3.98", "H 0.18 3.23 3.33", "H -0.41 1.73 4.06", "H -2.16 0.31 2.83", "H -3.20 1.74 2.88", "H -2.88 0.94 1.34", "H -0.85 4.07 1.17", "H -2.00 3.05 0.27", "H -2.50 3.85 1.77", "H 1.43 0.09 2.44", "O -1.16 3.06 -3.80", "O 2.01 5.21 -4.83", "Hf 0.34 -0.35 -4.31", "O 1.23 1.64 -4.63", "O 2.75 3.24 -3.32", "O -0.34 5.42 -3.87", "O 0.44 3.57 -6.19", "Hf -2.49 1.50 -3.59", "Hf 3.31 1.20 -3.81", "O -1.45 0.56 -5.12", "O -0.92 -1.90 -3.75", "O 2.10 -0.38 -3.26", "Hf 3.25 -2.27 -3.54", "O -3.56 -0.46 -3.28", "O 4.54 -0.59 -3.63", "O -3.55 3.35 -3.17", "O 5.32 1.75 -3.89", "O -2.92 6.90 -3.28", "Hf 1.60 1.75 -6.72", "Hf -2.34 4.87 -3.89", "Hf 1.74 5.18 -6.96", "Hf 3.88 5.12 -3.61", "Hf 0.89 7.09 -4.13", "O 2.86 3.33 -6.90"]}, "run_times": ["the ground state of a slab in VASP, in PBEsol and then r²SCAN and then HSE06, with its answer to a field (138 atoms): 4,535 s on 16 vCPUs (AMD EPYC).", "a core hole of a slab in VASP, in PBEsol and then r²SCAN and then HSE06, 11 runs (138 atoms): 2,363 to 5,278 s each on 16 vCPUs (AMD EPYC, Intel Xeon)."]}